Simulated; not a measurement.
{"formula": "YMg3Ni", "space_group": "P2_1/m", "property": "plasma frequency and Fermi velocity", "method": {"name": "r²SCAN", "program": "The DFT code and BoltzTraP2 26.3.1", "known_error": "In our tests on 28 metals, its plasma frequencies missed the measured ones by 13% in the median and were mostly too high, most of all in the magnets Fe and FeSn, at 1.7 and 2.6 times the measured."}, "notes": ["BoltzTraP2 interpolated the bands from 737 irreducible k-points. The sums over the Fermi surface are at 300 K, without spin–orbit coupling. The plasma frequency is Drude's, unscreened. All electrons are taken to have one mean free path λ, which isn't calculated. Correlations that make electrons heavier are left out."], "structure": {"cell": {"a": 5.256, "b": 5.79, "c": 7.227, "beta": 105.26}, "sites": [["Y", "2e", 0.1131, 0.25, 0.4047], ["Mg", "2e", 0.0084, 0.25, 0.896], ["Mg", "4f", 0.4795, 0.5021, 0.7898], ["Ni", "2e", 0.6659, 0.25, 0.5338]], "relaxed_in": "r²SCAN", "starting_structure": "a calculated one from the Alexandria database"}, "values": {"plasma_frequency_eV": 3.39, "rms_fermi_velocity_1e5_m_per_s": 4.77, "resistivity_times_mean_free_path_1e-16_ohm_m2": 21.9, "lowest_plasma_frequency_eV": 2.88, "highest_plasma_frequency_eV": 3.97, "resistivity_times_mean_free_path_along_best_axis_1e-16_ohm_m2": 16.8, "resistivity_times_mean_free_path_along_worst_axis_1e-16_ohm_m2": 28.8}, "ground_state": {"method": "r²SCAN", "program": "dft", "energy_above_hull_meV_per_atom": 22, "magnetic_order": "none"}, "notes_on_the_results": {"notes": ["The plasma frequency is 3.97 eV at 15° from c, 3.23 along b and 2.88 at 15° from the normal to the bc plane, with a root mean square of 3.39. On their own k-mesh, these sums have 0.41 states per eV and atom at the Fermi level.", "The resistivity times λ is 16.8 × 10⁻¹⁶ Ω m² at 17° from c, 23.5 along b and 28.8 at 17° from the normal to the bc plane, with a harmonic mean of 21.9."]}, "run_times": {"this_property": ["r²SCAN single point with band energies, 5 runs (10 atoms, 200 k-points): from 11 s (bands at 108 k-points) to 20 s (bands at 320 k-points) on 16 vCPUs (AMD EPYC), summing to 74 s.", "BoltzTraP2, band interpolation and Boltzmann transport, 3 runs (10 atoms): from 4 s (5 bands, 108 irreducible k-points) to 7 s (6 bands, 737 irreducible k-points) on 4 vCPUs (AMD EPYC), summing to 16 s.", "Together these used 21 vCPU-minutes."]}}